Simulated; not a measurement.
{"property": "hyperfine couplings of a paramagnetic defect, as ESR and ENDOR would see them", "host": "bixbyite In₂O₃", "formula": "In2O3", "defect": "Hf on a site of In next to Zn on a site of In", "symbol": "Hf_In–Zn_In", "charge": 1, "spin_S": "1/2", "lies_on": "site 2 of In's 2 kinds (6 O at a mean 2.19 Å in the crystal) and site 2 of In's 2 kinds (6 O at a mean 2.19 Å in the crystal)", "method": "Every coupling is calculated by DFT, and not measured, in the plane-wave PAW program VASP 6.6.1 (a patched build), with the tensors as in Szász, Hornos, Marsman and Gali (Phys. Rev. B 88, 075202). Each is under its method's name: the screened hybrid HSE06; DD-PBE0, an unscreened hybrid with a share of 1/ε∞ = 0.232 of exact exchange (with ε∞ from r²SCAN in our DFT code); the meta-GGA r²SCAN; or the GGA PBEsol. With less exact exchange a trapped carrier tends to spread further. The cell has 160 sites, on r²SCAN's lattice from our DFT code, with the Γ point alone, a cutoff of 400 eV and the PAW files Hf_sv, In_d, O and Zn_GW. The starting structure and the spin came from an earlier search over sites, shapes and spins, in r²SCAN and HSE06 in our DFT code. HSE06 relaxed it at that spin, aiming at forces under 0.05 eV/Å. Each method was then made self-consistent at that one structure and spin, from HSE06's orbitals. The contact term includes VASP's perturbative term for the core's polarisation at O, which VASP finds with a GGA's potential in every method. It leaves out the frozen core's polarisation at Hf, In and Zn. No quadrupole coupling is given for Hf, as the field gradient there depends too much on the PAW file or on spin–orbit coupling. The calculation is scalar-relativistic, with no spin–orbit coupling, and so has no g shift and no orbital term. It has no vibrations either. Nuclear spins, moments and abundances are from EasySpin's table, after Stone (IAEA INDC(NDS)-0658 and 0650). For Zn the quadrupole moment is from Stone's later table (INDC(NDS)-0833).", "lab_check": "For nuclei other than transition-metal guests' own, the method passed its check against 73 measured couplings of 45 centres: HSE06's median error in a coupling's size was 7%, with 65 within 30%. DD-PBE0's was 7%, r²SCAN's 10% and PBEsol's 19%. HSE06's median error in 16 measured quadrupole couplings' sizes was 8%, and 58 of 71 centres had the point group of their source's model. Signs weren't checked, and many of the measured values were read from abstracts or from others' tables. Another 8 measured centres have no finished calculation.", "known_error": "In tests in HSE06 on a few centres, the largest coupling of the atom with the most spin changed by up to 7% in a cell twice as large (5 centres, in SiC, AlN, Si₃N₄ and HfO₂), by up to 3% with a higher cutoff and finer grids (9 centres), and by under 1% when relaxed further (10). In the first two of those tests, weaker couplings changed by up to 11% and 6%. All of those were at the Γ point. For five more centres in smaller cells of InGaZnO₄, In₂O₃ and ZnO, three of them at a mean-value point, the higher cutoff and finer grids changed none by over 4%. In narrower gaps the spin reaches further, and the errors are larger: for Se⁺ in Si, in PBEsol, 512 sites on a mesh changed the nearest Si's coupling by about 20%, and a weaker one by over a factor of two. Each PAW file was tested on a few small radicals or free ions, against all-electron X2C in PySCF in the same functional, with the coupling's operator by our own code. Each isotope below has VASP's error in a for the worst test with s-like spin, and for the worst with pure p or d spin, whose a comes from polarisation alone, where there was such a test. Those errors are percentages of the all-electron HSE06 value, and a positive one lies on the side away from zero. With p or d spin, much of r²SCAN's and PBEsol's difference from HSE06 in a is this error in the core's treatment, so b and the atoms' spins compare the functionals more fairly. The field gradients weren't tested in that way. Quadrupole couplings of B, Zn, Ga, Ge and In may be somewhat off. Searching 61 defects again, with three times the random moves, found a lower state at 7 of their 183 stable charges (4%).", "definitions": "Couplings are for H = S·A·I, with the state's whole spin S, and include the sign of the isotope's magnetic moment. The isotropic part a is the contact term. The axial part b is half of the dipolar principal value of largest size, so an axial tensor has a + 2b along its axis and a − b across it. At g = 2, 28.0 MHz splits a line by 1 mT. Vzz is the electric field gradient's principal value of largest size, and η is |Vxx − Vyy|/|Vzz|. In the methods other than HSE06, b and Vzz are from the principal values whose axes lie nearest to HSE06's. An atom's spin is the net spin, in electrons, of all the space that is nearer to it than to any other atom, so a vacancy's is shared among its neighbours. The parts by angular momentum are those within its PAW sphere, which misses much of a diffuse orbital and can take in some of a neighbour's. Places are in Å from the defect's middle. They and the axes are in the Cartesian frame of the primitive cell below. A small v is a vacancy.", "notes": ["The search met a lower state, at this charge or another, in which the host had rearranged further or another defect had formed. That state wasn't taken as a start.", "The a of Zn is rough here, as it leaves out the core's polarisation. VASP's term for that is 12% of it in PBEsol."], "structure_in_HSE06": {"in_words": "One Hf lies on a 6-fold site of In, with 6 O at 2.04 to 2.20 Å. One Zn lies on a 6-fold site of In, with 6 O at 2.06 to 2.31 Å. Those two atoms are 3.34 Å apart.", "atoms_as_element_x_y_z_spin": ["Hf -1.28 0.20 1.06 0.00", "Zn 1.28 -0.20 -1.06 0.01", "O -0.25 -1.31 0.15 0.01", "O 0.36 -1.15 -2.63 0.35", "O 2.07 0.80 -2.70 0.52", "O 0.18 0.88 2.38 0.00", "O -2.38 -1.31 1.99 0.00", "O -2.82 0.88 -0.19 0.00", "O -0.18 1.41 -0.28 0.00", "O 2.60 1.02 0.06 0.02", "O 2.55 -1.73 -0.32 0.00", "O -2.47 1.38 2.47 0.00"]}, "spin_on_all_atoms_by_element": {"HSE06": {"Hf": 0.0, "In": -0.03, "O": 1.01, "Zn": 0.01}, "DD-PBE0": {"Hf": 0.0, "In": -0.02, "O": 1.01, "Zn": 0.01}, "r²SCAN": {"Hf": 0.0, "In": -0.02, "O": 0.98, "Zn": 0.04}, "PBEsol": {"Hf": 0.0, "In": -0.01, "O": 0.95, "Zn": 0.06}}, "isotopes": {"⁶⁷Zn": {"I": "5/2", "γ/2π_MHz/T": 2.669, "Q_barn": 0.122, "natural_abundance_percent": 4.1, "tests_on_radicals": {"with s-like spin": {"all_electron_a_in_HSE06_MHz": 577, "VASP's_error_percent": {"HSE06": -2, "r²SCAN": -1, "PBEsol": 0}}, "VASP's_error_in_b_in_HSE06_percent": 3}}, "¹⁷⁷Hf": {"I": "7/2", "γ/2π_MHz/T": 1.728, "Q_barn": 3.37, "natural_abundance_percent": 18.6, "tests_on_radicals": {"with pure d spin": "none", "with s-like spin": {"all_electron_a_in_HSE06_MHz": 511, "VASP's_error_percent": {"HSE06": 10, "r²SCAN": 10, "PBEsol": 12}}, "VASP's_error_in_b_in_HSE06_percent": -7}}, "¹⁷O": {"I": "5/2", "γ/2π_MHz/T": -5.774, "Q_barn": -0.0256, "natural_abundance_percent": 0.038, "tests_on_radicals": {"with s-like spin": {"all_electron_a_in_HSE06_MHz": -275, "VASP's_error_percent": {"HSE06": 3, "r²SCAN": 15, "PBEsol": 6}}, "with pure p spin": {"all_electron_a_in_HSE06_MHz": -58.8, "VASP's_error_percent": {"HSE06": 5, "r²SCAN": 69, "PBEsol": 19}}, "VASP's_error_in_b_in_HSE06_percent": 2}}, "¹¹⁵In": {"I": "9/2", "γ/2π_MHz/T": 9.386, "Q_barn": 0.77, "natural_abundance_percent": 95.71, "tests_on_radicals": {"with s-like spin": {"all_electron_a_in_HSE06_MHz": 3007, "VASP's_error_percent": {"HSE06": -3, "r²SCAN": 0, "PBEsol": 1}}, "with pure p spin": {"all_electron_a_in_HSE06_MHz": -489, "VASP's_error_percent": {"HSE06": -3, "r²SCAN": 2, "PBEsol": -2}}, "VASP's_error_in_b_in_HSE06_percent": 0}}}, "about_the_shells": "No symmetry was imposed on the runs. The approximate point group has those of the crystal's operations that keep the nearby atoms within 0.07 Å (0.2 Å in a flexible network, if its bonds match), and the main spins and their couplings within 15%, in HSE06 or on a mesh if one was run. Spins and tensors are averaged over it, since the supercell and its k-point often have less symmetry than the defect. Where they split like nuclei by more than that, the group found is too low. A shell is the nuclei of one element that lie about as far from the defect's middle and whose principal values match within about 5% of the largest, by symmetry or by chance. Its values are their mean, and its place, neighbours and axis are those of one of them. Only the defect's own atoms, those with the most spin and the most strongly coupled are given, and none that lies nearly as close to the defect's image in the next cell. The values are for one frozen structure, whose spin can be gathered on fewer atoms than ESR finds. A real centre that hops or tunnels between like distortions shows their average, and one on another of the host's sites may differ.", "approximate_point_group": "C1", "shells": [{"nucleus": "⁶⁷Zn", "count": 1, "role": "the defect's own", "place_Å": "1.28 -0.20 -1.06", "from_the_nearest_atom_with_the_most_spin_Å": 2.08, "neighbours": "6 O at 2.06 to 2.31 Å", "spin_on_each_atom": {"HSE06": 0.011, "DD-PBE0": 0.013, "r²SCAN": 0.042, "PBEsol": 0.056}, "spin_in_its_sphere_in_HSE06": {"s": -0.013, "p": -0.007, "d": 0.033}, "isotropic_a_MHz": {"HSE06": -55.1, "DD-PBE0": -54.3, "r²SCAN": -52.4, "PBEsol": -34.2}, "axial_b_MHz": {"HSE06": -3.64, "DD-PBE0": -3.84, "r²SCAN": -6.72, "PBEsol": -7.52}, "principal_values_in_HSE06_MHz": [-62.4, -53.2, -49.7], "axis_of_b_in_HSE06": "0.75 -0.66 -0.03", "quadrupole_coupling_eQVzz/h_MHz": {"HSE06": 7.69, "DD-PBE0": 7.59, "r²SCAN": 6.03, "PBEsol": 5.51}, "η_in_HSE06": 0.79}, {"nucleus": "¹⁷⁷Hf", "count": 1, "role": "the defect's own", "place_Å": "-1.28 0.20 1.06", "from_the_nearest_atom_with_the_most_spin_Å": 5.07, "neighbours": "6 O at 2.04 to 2.20 Å", "spin_on_each_atom": {"HSE06": 0.0, "DD-PBE0": 0.0, "r²SCAN": -0.001, "PBEsol": -0.001}, "isotropic_a_MHz": {"HSE06": -0.34, "DD-PBE0": -0.31, "r²SCAN": -0.88, "PBEsol": -1.08}, "axial_b_MHz": {"HSE06": 0.05, "DD-PBE0": 0.05, "r²SCAN": 0.04, "PBEsol": 0.02}, "principal_values_in_HSE06_MHz": [-0.43, -0.36, -0.24], "axis_of_b_in_HSE06": "0.87 -0.11 -0.49"}, {"nucleus": "¹⁷O", "count": 1, "role": "the one with the most spin in HSE06", "place_Å": "2.07 0.80 -2.70", "neighbours": "1 Zn at 2.08 Å and 3 In at 2.24 to 2.43 Å", "spin_on_each_atom": {"HSE06": 0.521, "DD-PBE0": 0.515, "r²SCAN": 0.414, "PBEsol": 0.343}, "spin_in_its_sphere_in_HSE06": {"s": 0.01, "p": 0.443}, "isotropic_a_MHz": {"HSE06": -47.0, "DD-PBE0": -45.2, "r²SCAN": -64.0, "PBEsol": -25.3}, "core's_part_of_a_in_HSE06_MHz": 71.1, "axial_b_MHz": {"HSE06": -81.1, "DD-PBE0": -80.2, "r²SCAN": -64.6, "PBEsol": -51.8}, "principal_values_in_HSE06_MHz": [-209, 34.5, 33.6], "axis_of_b_in_HSE06": "0.68 0.73 -0.06", "quadrupole_coupling_eQVzz/h_MHz": {"HSE06": -9.44, "DD-PBE0": -9.33, "r²SCAN": -7.51, "PBEsol": -6.25}, "η_in_HSE06": 0.12}, {"nucleus": "¹¹⁵In", "count": 1, "place_Å": "3.41 2.37 -1.41", "from_the_nearest_atom_with_the_most_spin_Å": 2.43, "neighbours": "6 O at 2.12 to 2.43 Å", "spin_on_each_atom": {"HSE06": -0.004, "DD-PBE0": -0.004, "r²SCAN": -0.003, "PBEsol": -0.001}, "spin_in_its_sphere_in_HSE06": {"s": -0.007, "p": -0.005, "d": 0.006}, "isotropic_a_MHz": {"HSE06": -182, "DD-PBE0": -177, "r²SCAN": -143, "PBEsol": -96.5}, "axial_b_MHz": {"HSE06": 1.9, "DD-PBE0": 1.9, "r²SCAN": 1.38, "PBEsol": 1.48}, "principal_values_in_HSE06_MHz": [-185, -183, -178], "axis_of_b_in_HSE06": "0.75 0.61 0.26", "quadrupole_coupling_eQVzz/h_MHz": {"HSE06": -111, "DD-PBE0": -110, "r²SCAN": -103, "PBEsol": -103}, "η_in_HSE06": 0.45}, {"nucleus": "¹⁷O", "count": 1, "place_Å": "0.36 -1.15 -2.63", "from_the_nearest_atom_with_the_most_spin_Å": 2.6, "neighbours": "1 Zn at 2.06 Å and 3 In at 2.24 to 2.34 Å", "spin_on_each_atom": {"HSE06": 0.347, "DD-PBE0": 0.347, "r²SCAN": 0.319, "PBEsol": 0.281}, "spin_in_its_sphere_in_HSE06": {"s": 0.008, "p": 0.303}, "isotropic_a_MHz": {"HSE06": -43.6, "DD-PBE0": -41.7, "r²SCAN": -56.2, "PBEsol": -26.2}, "core's_part_of_a_in_HSE06_MHz": 49.0, "axial_b_MHz": {"HSE06": -55.5, "DD-PBE0": -55.5, "r²SCAN": -50.6, "PBEsol": -42.9}, "principal_values_in_HSE06_MHz": [-155, 12.2, 11.8], "axis_of_b_in_HSE06": "0.67 0.74 0.09", "quadrupole_coupling_eQVzz/h_MHz": {"HSE06": -6.29, "DD-PBE0": -6.29, "r²SCAN": -5.8, "PBEsol": -5.18}, "η_in_HSE06": 0.08}, {"nucleus": "¹¹⁵In", "count": 1, "place_Å": "-0.95 -2.67 -1.42", "from_the_nearest_atom_with_the_most_spin_Å": 4.77, "neighbours": "6 O at 2.12 to 2.34 Å", "spin_on_each_atom": {"HSE06": -0.002, "DD-PBE0": -0.002, "r²SCAN": -0.002, "PBEsol": 0.0}, "spin_in_its_sphere_in_HSE06": {"s": -0.005, "p": -0.002, "d": 0.005}, "isotropic_a_MHz": {"HSE06": -145, "DD-PBE0": -141, "r²SCAN": -127, "PBEsol": -86.3}, "axial_b_MHz": {"HSE06": 2.68, "DD-PBE0": 2.75, "r²SCAN": 2.16, "PBEsol": 2.26}, "principal_values_in_HSE06_MHz": [-148, -148, -140], "axis_of_b_in_HSE06": "0.69 0.64 -0.34", "quadrupole_coupling_eQVzz/h_MHz": {"HSE06": -119, "DD-PBE0": -119, "r²SCAN": -113, "PBEsol": -113}, "η_in_HSE06": 0.6}, {"nucleus": "¹¹⁵In", "count": 1, "place_Å": "3.77 0.14 -4.03", "from_the_nearest_atom_with_the_most_spin_Å": 2.26, "neighbours": "6 O at 2.12 to 2.26 Å", "spin_on_each_atom": {"HSE06": -0.004, "DD-PBE0": -0.004, "r²SCAN": -0.003, "PBEsol": -0.002}, "spin_in_its_sphere_in_HSE06": {"s": -0.003, "p": -0.003, "d": 0.001}, "isotropic_a_MHz": {"HSE06": -72.7, "DD-PBE0": -71.3, "r²SCAN": -74.4, "PBEsol": -58.8}, "axial_b_MHz": {"HSE06": -1.04, "DD-PBE0": -0.97, "r²SCAN": -0.56, "PBEsol": 0.08}, "principal_values_in_HSE06_MHz": [-74.8, -72.3, -71.1], "axis_of_b_in_HSE06": "-0.46 0.29 0.84", "quadrupole_coupling_eQVzz/h_MHz": {"HSE06": 167, "DD-PBE0": 166, "r²SCAN": 151, "PBEsol": 147}, "η_in_HSE06": 0.6}, {"nucleus": "¹¹⁵In", "count": 1, "place_Å": "1.19 2.37 -4.02", "from_the_nearest_atom_with_the_most_spin_Å": 2.24, "neighbours": "6 O at 2.16 to 2.24 Å", "spin_on_each_atom": {"HSE06": -0.004, "DD-PBE0": -0.004, "r²SCAN": -0.003, "PBEsol": -0.002}, "spin_in_its_sphere_in_HSE06": {"s": -0.003, "p": -0.004}, "isotropic_a_MHz": {"HSE06": -72.7, "DD-PBE0": -71.3, "r²SCAN": -77.1, "PBEsol": -64.0}, "axial_b_MHz": {"HSE06": -0.91, "DD-PBE0": -0.84, "r²SCAN": -0.44, "PBEsol": 0.44}, "principal_values_in_HSE06_MHz": [-74.6, -72.4, -71.2], "axis_of_b_in_HSE06": "0.23 -0.61 0.76", "quadrupole_coupling_eQVzz/h_MHz": {"HSE06": 156, "DD-PBE0": 156, "r²SCAN": 144, "PBEsol": 146}, "η_in_HSE06": 0.3}], "agreement_between_methods": {"about": "Each is against HSE06. The overlap is 1 − Σ|s − s′|/Σ(|s| + |s′|) over all atoms, and is 1 where their spins are the same. The counts and the mean are over the shells above that have a principal value of 5 MHz or more in HSE06, and the mean is of the changes' sizes, in the principal value whose axis lies nearest to that of HSE06's largest. DD-PBE0 has nearly HSE06's share of exact exchange in this host, so their agreement is little test.", "DD-PBE0": {"overlap_of_the_atoms'_spins": 0.99, "shells_with_the_same_sign_of_a": "7 of 7", "same_strongest_shell": true, "mean_change_in_the_largest_principal_value_percent": 2}, "r²SCAN": {"overlap_of_the_atoms'_spins": 0.87, "shells_with_the_same_sign_of_a": "7 of 7", "same_strongest_shell": true, "mean_change_in_the_largest_principal_value_percent": 8}, "PBEsol": {"overlap_of_the_atoms'_spins": 0.77, "shells_with_the_same_sign_of_a": "7 of 7", "same_strongest_shell": true, "mean_change_in_the_largest_principal_value_percent": 30}}, "host_crystal": {"space_group": "Ia-3", "primitive_cell_Å": ["5.0785 5.0785 5.0785", "5.0785 -5.0785 -5.0785", "-5.0785 5.0785 -5.0785"], "supercell_matrix": [[-1, 1, 0], [-1, -1, -2], [-1, -2, -1]], "nearest_image_Å": 14.4}, "run_times": ["a rough start in PBEsol or PBEsol+U, an HSE06 relaxation, and the couplings in HSE06 and then in the three other methods, in VASP (160 atoms): 10,490 s on 32 vCPUs (AMD EPYC)."]}